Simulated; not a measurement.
{"formula": "NaYTiO4", "space_group": "Pbcm", "property": "large polarons", "method": {"name": "r²SCAN, by Fröhlich's model and Feynman's solution of it, from the band masses, the Born charges and the vibrations at Γ", "program": "dft", "known_error": "In our tests on six simple semiconductors and halides, the electrons' coupling lay within 20% of the value that follows from measurements in five (listed by Devreese, arXiv:cond-mat/0004497) and was half of it in CuCl (whose measured phonon we took from memory), and holes, edges of d or f bands and compounds of Pb, Bi or Po weren't tested."}, "notes": ["The remaining notes are on the crystal's structure and ground state.", "The gap in r²SCAN is typically 20 to 30% too narrow, by our tests."], "caution": "Some of these results are doubtful; see the notes after them.", "values": {"electron_frohlich_coupling": null, "electron_polaron_binding_meV": null, "electron_polaron_mass_m_e": null, "hole_frohlich_coupling": null, "hole_polaron_binding_meV": null, "hole_polaron_mass_m_e": null, "mean_longitudinal_polar_phonon_meV": null}, "structure": {"cell": {"a": 12.363, "b": 5.375, "c": 5.243}, "sites": [["Na", "4d", 0.0865, 0.0033, 0.25], ["Y", "4d", 0.3937, 0.0248, 0.25], ["Ti", "4d", 0.2366, 0.5089, 0.25], ["O", "4c", 0.2566, 0.25, 0], ["O", "4c", 0.7113, 0.25, 0], ["O", "4d", 0.0969, 0.5482, 0.25], ["O", "4d", 0.4355, 0.4305, 0.25]], "relaxed_in": "r²SCAN", "starting_structure": "a calculated one from the Materials Project"}, "ground_state": {"method": "r²SCAN", "program": "dft", "energy_above_hull_meV_per_atom": 21, "magnetic_order": "none"}, "notes_on_the_results": {"notes": ["A vibration at Γ is imaginary, at 103i cm⁻¹, so the crystal would distort. That vibration's kinetic energy is 68% O and 31% Y. The model can't be solved with that vibration. ε∞, which doesn't depend on the vibrations, is 4.02."]}, "run_times": {"this_property": ["r²SCAN DFPT Γ-point phonons, permittivity and Born charges with their ground state (28 atoms, 48 k-points, further k-points of its own for the field's response): 86 s on 16 vCPUs (AMD EPYC).", "r²SCAN single point with band energies (28 atoms, 36 k-points, bands at 56 k-points): 11 s on 16 vCPUs (AMD EPYC).", "Together these used 26 vCPU-minutes."]}}